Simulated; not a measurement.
{"formula": "Cs2S2", "space_group": "Immm", "property": "infrared spectrum", "method": {"name": "r²SCAN+rVV10, from the harmonic vibrations at Γ and the Born charges, with the response to a field in r²SCAN", "program": "dft", "known_error": "In our tests of r²SCAN on 200 measured infrared and Raman lines of 41 crystals, half of the frequencies were within 1.6% and nine in ten within 7%, soft ones worst, but no intensity was compared with a measurement."}, "notes": ["Only a few kinds of bond are examined in naming a mode's motion, so it may also stretch others.", "The lines are at their harmonic, transverse frequencies. Stability away from Γ wasn't calculated. Intensities are areas, averaged over directions and for a mole of the formula as it's written. A relative one has the largest as 100, and is null where symmetry forbids the line. Brackets give the direction of the field that is absorbed. Only the main shares of the kinetic energy are given.", "The remaining notes are on the crystal's structure and ground state.", "A real form can lie above another if it is made at high pressure or temperature. DFT can also misrank two forms, as r²SCAN puts rutile above anatase, and hcp Co above bcc.", "The gap in r²SCAN+rVV10 is typically 20 to 30% too narrow, by our tests."], "caution": "Some of these results are doubtful; see the notes after them.", "values": {"infrared_active_lines": 3, "strongest_line_cm-1": 127, "its_intensity_km_per_mol": 119, "total_intensity_km_per_mol": 322, "highest_polar_longitudinal_frequency_cm-1": 170, "lines": [{"frequency_cm-1": 48, "symmetry": "B3g", "relative_intensity": null, "raman_active": true, "kinetic_energy": "Cs 84%, S 16%"}, {"frequency_cm-1": 61, "symmetry": "B2g", "relative_intensity": null, "raman_active": true, "kinetic_energy": "Cs 100%"}, {"frequency_cm-1": 69, "symmetry": "Ag", "relative_intensity": null, "raman_active": true, "kinetic_energy": "Cs 100%"}, {"frequency_cm-1": 116, "symmetry": "B3g", "relative_intensity": null, "raman_active": true, "kinetic_energy": "S 84%, Cs 16%", "motion": "turns S₂ groups"}, {"frequency_cm-1": 119, "symmetry": "B2u (∥ b)", "relative_intensity": 83, "raman_active": false, "kinetic_energy": "S 81%, Cs 19%", "motion": "shifts S₂ groups"}, {"frequency_cm-1": 127, "symmetry": "B3u (∥ a)", "relative_intensity": 100, "raman_active": false, "kinetic_energy": "S 81%, Cs 19%", "motion": "shifts S₂ groups"}, {"frequency_cm-1": 129, "symmetry": "B1u (∥ c)", "relative_intensity": 89, "raman_active": false, "kinetic_energy": "S 81%, Cs 19%", "motion": "shifts S₂ groups"}, {"frequency_cm-1": 145, "symmetry": "B1g", "relative_intensity": null, "raman_active": true, "kinetic_energy": "S 100%", "motion": "turns S₂ groups"}, {"frequency_cm-1": 486, "symmetry": "Ag", "relative_intensity": null, "raman_active": true, "kinetic_energy": "S 100%", "motion": "stretches S–S"}]}, "structure": {"cell": {"a": 5.091, "b": 7.387, "c": 8.821}, "sites": [["Cs", "4i", 0, 0, 0.2615], ["S", "4g", 0, 0.3571, 0]], "relaxed_in": "r²SCAN+rVV10", "starting_structure": "a measured one from the Crystallography Open Database"}, "ground_state": {"method": "r²SCAN+rVV10", "program": "dft", "energy_above_hull_meV_per_atom": 12, "magnetic_order": "none"}, "notes_on_the_results": {"notes": ["By symmetry, the optical modes are 2Ag + B1g + B2g + 2B3g, seen in Raman spectra alone; and B1u + B2u + B3u, seen in infrared spectra alone.", "The second strongest line, at 129 cm⁻¹, is 89% as strong as the strongest, so a small error could make them change places.", "The Born charges, as means over directions and each element's atoms, are 1.19 for Cs and −1.19 for S.", "The remaining notes are on the crystal's structure and ground state.", "Its volume ends 6% smaller and its cell's c ends 8% shorter than in the measured structure from which it began, which is beyond the usual error.", "The crystal lies 12 meV per atom above another structure of this formula, one built by analogy with a form of CsTe, in space group Pbam."]}, "run_times": {"this_property": ["r²SCAN+rVV10 finite-difference Γ-point phonons with their ground state (4 atoms, 96 k-points): 10 s on 16 vCPUs (Intel Xeon).", "r²SCAN DFPT permittivity and Born charges with their ground state (4 atoms, 96 k-points, further k-points of its own for the field's response): 14 s on 4 vCPUs (AMD EPYC).", "Together these used 3.6 vCPU-minutes."]}}